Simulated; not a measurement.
{"formula": "Zn2Ge2AsP3", "space_group": "C2", "property": "Seebeck coefficient against doping and temperature", "of": {"carriers": "electrons"}, "method": {"name": "Boltzmann equation at a constant relaxation time, on r²SCAN's bands with spin–orbit coupling", "program": "The DFT code and BoltzTraP2 26.3.1"}, "notes": ["BoltzTraP2 interpolated the bands from 595 k-points that symmetry leaves distinct, and misses further points near the edges by about 2 meV.", "Each mass is that of one parabolic band with as many electrons and the same conductivity or Seebeck coefficient.", "The values without an axis are for grains of all orientations side by side. In so low a symmetry the axes are the conductivity's principal ones, which are found anew at each doping and temperature.", "While one sign of carrier conducts, the coefficient depends on how the relaxation time changes with energy, and not on its length. The second set of values has scattering in proportion to the density of states, which in doped crystals missed measurements by more, nearly always falling short, and sometimes had the wrong sign.", "Doping only moves the Fermi level in the static crystal's bands, which is crude at 10²¹ per cm³. Phonon drag and polarons are left out, and whether the crystal can be so doped or so heated isn't calculated.", "The remaining notes are on the crystal's structure and ground state.", "The gap in r²SCAN is typically 20 to 30% too narrow, by our tests."], "caution": "Some of these results are doubtful; see the notes after them.", "structure": {"cell": {"a": 12.142, "b": 5.493, "c": 5.511, "beta": 116.76}, "sites": [["Zn", "4c", 0.1291, 0, 0.8699], ["Ge", "4c", 0.1263, 0.5134, 0.381], ["As", "2a", 0, 0.2564, 0], ["P", "2b", 0, 0.7553, 0.5], ["P", "4c", 0.2501, 0.2594, 0.7441]], "relaxed_in": "r²SCAN", "starting_structure": "a calculated one from the Open Quantum Materials Database"}, "values": {"net_doping_per_cm3": [1e+18, 1e+19, 1e+20, 1e+21], "seebeck_coefficient_microvolt_per_K": {"300 K": [-525, -331, -161, -57], "600 K": [-640, -443, -253, -106], "900 K": [-704, -508, -314, -144]}, "seebeck_coefficient_with_scattering_by_density_of_states_microvolt_per_K": {"300 K": [-417, -232, -100, -18], "600 K": [-552, -356, -177, -46], "900 K": [-617, -422, -232, -75]}, "seebeck_coefficient_by_axis_microvolt_per_K": {"best conducting": {"300 K": [-521, -328, -160, -50], "600 K": [-635, -438, -247, -98], "900 K": [-695, -499, -304, -137]}, "second": {"300 K": [-529, -333, -159, -60], "600 K": [-641, -444, -255, -110], "900 K": [-707, -511, -317, -149]}, "third": {"300 K": [-527, -333, -164, -60], "600 K": [-646, -448, -259, -109], "900 K": [-711, -514, -320, -146]}}, "conductivity_over_relaxation_time_1e18_per_ohm_m_s": {"300 K": [0.081, 0.8, 7.5, 65], "600 K": [0.072, 0.72, 7.0, 63], "900 K": [0.066, 0.66, 6.5, 59]}, "conductivity_over_relaxation_time_by_axis_1e18_per_ohm_m_s": {"best conducting": {"300 K": [0.094, 0.92, 8.6, 70], "600 K": [0.081, 0.81, 7.9, 66], "900 K": [0.072, 0.72, 7.0, 61]}, "second": {"300 K": [0.077, 0.76, 7.1, 63], "600 K": [0.069, 0.69, 6.7, 61], "900 K": [0.064, 0.63, 6.3, 58]}, "third": {"300 K": [0.072, 0.71, 6.7, 63], "600 K": [0.066, 0.66, 6.5, 61], "900 K": [0.062, 0.62, 6.2, 57]}}, "undoped_seebeck_coefficient_microvolt_per_K": {"900 K": -68}, "undoped_seebeck_coefficient_with_scattering_by_density_of_states_microvolt_per_K": {"900 K": 243}, "undoped_seebeck_coefficient_by_axis_microvolt_per_K": {"best conducting": {"900 K": -85}, "second": {"900 K": -48}, "third": {"900 K": -69}}, "undoped_conductivity_over_relaxation_time_1e18_per_ohm_m_s": {"900 K": 0.0037}, "undoped_conductivity_over_relaxation_time_by_axis_1e18_per_ohm_m_s": {"best conducting": {"900 K": 0.0039}, "second": {"900 K": 0.0035}, "third": {"900 K": 0.0035}}, "undoped_carriers_of_each_sign_per_cm3": {"900 K": 2.9e+16}, "fermi_level_above_the_conduction_band_bottom_eV": {"300 K": [-0.08, -0.02, 0.06, 0.23], "600 K": [-0.24, -0.12, 0.01, 0.21], "900 K": [-0.42, -0.24, -0.05, 0.19]}, "conductivity_mass_in_electron_masses": {"300 K": [0.35, 0.35, 0.38, 0.43], "600 K": [0.39, 0.39, 0.4, 0.45], "900 K": [0.43, 0.43, 0.43, 0.48]}, "seebeck_mass_in_electron_masses": {"300 K": [1.3, 1.3, 1.5, 1.9], "600 K": [1.6, 1.6, 1.6, 1.9], "900 K": [1.7, 1.7, 1.8, 1.9]}, "highest_power_factor_over_relaxation_time_1e10_W_per_m_K2_s": {"300 K": 21, "600 K": 70, "900 K": 120}, "doping_at_that_power_factor_per_cm3": {"300 K": 1e+21, "600 K": 1e+21, "900 K": 1e+21}, "seebeck_coefficient_at_that_power_factor_microvolt_per_K": {"300 K": -57, "600 K": -106, "900 K": -144}, "with_a_coefficient_of_at_least_100_microvolt_per_K": {"highest_power_factor_over_relaxation_time_1e10_W_per_m_K2_s": {"300 K": 21}, "doping_at_that_power_factor_per_cm3": {"300 K": 2e+20}, "seebeck_coefficient_at_that_power_factor_microvolt_per_K": {"300 K": -109}}, "gap_of_these_bands_eV": 1.32}, "ground_state": {"method": "r²SCAN", "program": "dft", "energy_above_hull_meV_per_atom": 4, "magnetic_order": "none"}, "notes_on_the_results": {"notes": ["The bands have a gap of 1.32 eV, against a gap of 1.34 eV without spin–orbit coupling.", "Within 0.3 eV of their bottom, the conduction bands have minima at the zone-boundary point k = (0.5, 0.5, −0.5) (2 valleys), at a point near k = (1, 0.11, 0) (2 valleys, 0.01 eV higher), at a point near k = (0.86, 0, 0.13) (2 valleys, 0.03 eV higher), at the zone-boundary point k = (0.5, 0.5, −0.5) (2 valleys, 0.07 eV higher) and further off at other points. Here k is in the reciprocal axes of the conventional cell. Valleys with a barrier of under 15 meV between them count as one.", "The undoped values hang on the gap, and the coefficient above all on the assumption that electrons and holes have the same relaxation time. At 900 K the two sets disagree even in its sign, so the bands alone don't settle it. At 900 K they hold only for a perfect crystal, since a real one's defects can outnumber so few carriers. At 300 and 600 K the gap is too wide for the sums to give them.", "The highest power factor is sought among the dopings of 10¹⁷ to 10²¹ per cm³ that give the coefficient the carriers' own sign, and leave the Fermi level within 0.5 eV of the gap. At 300, 600 and 900 K it is still rising at one of those limits. At 300 K its coefficient is under 100 μV/K in size, so the carriers' own conduction of heat would leave a poor thermoelectric."], "on_the_method": {"known_error": "In our only tests with gaps over 1 eV in r²SCAN, on three oxides and TiCoSb, whose gaps reach 2.2 eV, it fell short of all 14 measured coefficients, typically by a third."}}, "run_times": {"this_property": ["r²SCAN+SOC single point with band energies, 3 runs (8 atoms, 60 k-points): from 22 s (bands at 72 k-points) to 66 s (bands at 299 k-points) on 16 vCPUs (AMD EPYC), summing to 2.3 min.", "BoltzTraP2, band interpolation and Boltzmann transport (8 atoms, 16 bands, 595 irreducible k-points): 13 s on 4 vCPUs (AMD EPYC).", "BoltzTraP2, band interpolation and search for valleys (8 atoms, 16 bands, 595 irreducible k-points): 9 s on 4 vCPUs (AMD EPYC).", "Together these used 39 vCPU-minutes."]}}